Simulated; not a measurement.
{"material": "amorphous Ge₁₈Te₈₂", "family": "selector and phase-change alloys", "design": {"base": "Te", "second": "Ge", "second_percent": 18, "third": null, "third_percent": 0, "fourth": null, "fourth_percent": 0}, "nominal_atomic_percent": {"Ge": 18.0, "Te": 82.0}, "method": "One cell of this glass, which learned potentials quenched from the melt and DFT then relaxed. One cell's values scatter about the glass's. The melts were cooled under a load, which was chosen to bring six trial glasses near their measured densities. So fast a quench leaves more disorder than a real glass has, and the composition may really crystallise or unmix. VASP then calculated the cells in r²SCAN+rVV10 at one k-point, without spin. A cell counts as relaxed if no force is over 0.15 eV/Å. A learned potential proposes how the ions follow a strain or a field, and directions in which it slides are pinned. That can leave one cell's modulus a fifth too high. The moduli are Voigt's averages, an upper bound. Neighbours are counted within 0.4 Å of the sum of their covalent radii but not across four-membered rings, and their means are over the atoms. The mean bond length averages each kind of bond's median. The formation energy is from the elements' crystals and molecules, whose runs had their own cutoff and k-meshes, with no correction. The electrons' responses are plain r²SCAN's. The spectrum is of independent electrons on a finer mesh, with the empty bands raised by HSE06's shift. Tauc's line is fitted where α is 100,000 to 400,000 per cm. The index is at 1550 nm, from that spectrum alone. The index leaves out the defects' absorption, below the Tauc gap or under 0.25 eV in r²SCAN. A nearly gapless cell's index can be a fifth from the others'.", "check_against_measurements": {"summary": "Against measurements on chalcogenide films and glasses, this method's mean error, and its root-mean-square error in a change, were: density 3% low and 4% (32 cases, and 1 with no value); Young's modulus 14% low and 20% (32 cases); index 7% high and 11% (18 cases); dielectric constant κ 4% high and 24% (8 cases, and 2 with no value); Tauc gap 22% low and 29% (27 cases). Over amorphous materials of all sorts, they were 1% high and 2% for 50 bond lengths, and 1% high and 13% for 53 coordination numbers. Between like materials the Tauc gap did no better than predicting no change. There were too few cases to judge dielectric constant κ. No formation energy or thermal conductivity was compared.", "properties": {"density": {"bar": "met", "least_change_taken_as_resolved": "10%"}, "Young's modulus": {"bar": "missed, with an error in a change of 20%, against a bar of 13% and 44% for predicting no change", "least_change_taken_as_resolved": "22%"}, "refractive index": {"bar": "missed, with an error in a change of 11%, against a bar of 3.5% and 22% for predicting no change", "least_change_taken_as_resolved": "13%"}, "mean bond length": {"bar": "missed, with an error in a change of 2.7% among films, against a bar of 2% and 22% for predicting no change", "least_change_taken_as_resolved": "4%"}, "mean coordination number": {"bar": "missed, with an error in a change of 13% (15% among films), against a bar of 10% and 69% for predicting no change", "least_change_taken_as_resolved": "17%"}}, "failed": {"Tauc gap, between like materials": "an error in a change of 29%, against a bar of 9% and 24% for predicting no change"}}, "atoms_in_the_cell": {"Ge": 18, "Te": 82}, "density_g_per_cm3": 5.506, "youngs_modulus_gpa": 20.119, "mean_coordination": 2.52, "mean_bond_length_angstrom": 2.724, "formation_energy_ev_per_atom": 0.08, "refractive_index": 4.579, "tauc_gap_ev": 0.569, "bulk_modulus_gpa": 15.597, "shear_modulus_gpa": 7.829, "hse06_gap_between_levels_at_gamma_ev": 0.431, "failures": ["It gave no response to a field. Its gap in r²SCAN is under 0.25 eV, which is too narrow for a finite field."], "structure_from_the_learned_potential": {"cubic_cell_side_angstrom": 15.103, "positions_angstrom": {"Ge": [[14.994, 3.416, 0.202], [11.398, 4.199, 6.096], [8.424, 0.95, 10.409], [4.919, 8.222, 2.394], [13.985, 5.55, 9.115], [5.634, 13.482, 9.644], [1.678, 3.91, 9.727], [9.344, 11.828, 14.378], [12.356, 13.814, 4.999], [2.879, 13.514, 12.474], [12.837, 11.096, 0.501], [13.535, 9.832, 7.29], [12.036, 11.916, 11.77], [12.612, 0.034, 9.913], [6.936, 14.419, 13.373], [8.172, 8.813, 4.387], [2.041, 0.363, 0.434], [9.565, 11.65, 6.373]], "Te": [[3.391, 13.5, 7.955], [11.439, 4.305, 12.73], [13.682, 3.587, 4.938], [6.595, 5.582, 14.449], [2.318, 13.321, 4.248], [7.277, 2.72, 11.959], [5.991, 7.605, 12.684], [2.939, 5.701, 11.185], [5.733, 3.44, 8.71], [6.983, 12.571, 0.086], [2.262, 9.554, 11.642], [14.547, 12.964, 3.156], [1.6, 2.048, 13.628], [8.689, 10.304, 8.396], [2.482, 2.193, 6.116], [9.423, 2.53, 6.521], [4.497, 0.213, 1.313], [4.021, 5.907, 3.305], [0.933, 5.171, 7.576], [10.679, 7.999, 4.528], [4.534, 6.252, 8.923], [13.585, 10.19, 13.336], [7.281, 3.298, 2.106], [8.147, 1.448, 14.259], [1.628, 3.057, 3.489], [10.869, 1.929, 10.398], [8.023, 11.407, 4.326], [13.308, 5.102, 2.491], [6.126, 11.297, 8.052], [4.29, 9.306, 0.103], [4.683, 0.296, 12.383], [0.357, 5.458, 13.383], [14.063, 1.336, 8.143], [10.404, 10.364, 1.153], [11.58, 5.817, 8.134], [0.493, 11.398, 7.728], [4.436, 9.928, 4.315], [4.991, 1.494, 5.29], [7.215, 6.807, 10.286], [8.083, 14.856, 4.471], [14.168, 7.693, 10.658], [9.88, 14.224, 6.779], [10.88, 3.28, 1.638], [4.852, 13.749, 5.582], [12.836, 13.73, 0.682], [1.652, 8.49, 5.237], [0.308, 7.009, 2.331], [11.536, 12.995, 9.009], [14.4, 3.566, 10.844], [3.186, 1.89, 9.214], [9.801, 5.324, 4.347], [2.26, 9.273, 7.818], [12.448, 2.248, 14.56], [12.475, 6.192, 14.631], [7.472, 8.198, 1.921], [3.427, 11.653, 2.299], [10.946, 13.825, 13.617], [1.581, 13.039, 14.709], [1.524, 9.501, 14.308], [6.53, 5.295, 4.375], [9.241, 10.491, 12.11], [14.569, 14.347, 6.428], [11.899, 10.847, 5.454], [1.27, 14.38, 10.566], [14.125, 7.651, 5.962], [9.886, 5.805, 0.617], [8.537, 4.328, 8.512], [6.886, 0.702, 8.301], [6.51, 7.708, 6.084], [4.273, 3.972, 13.948], [4.281, 11.466, 11.717], [12.224, 9.265, 9.5], [2.065, 5.744, 0.526], [13.952, 14.257, 12.042], [0.216, 1.026, 2.249], [9.983, 14.513, 2.505], [10.089, 8.26, 13.588], [10.058, 6.756, 11.269], [8.335, 13.575, 11.279], [11.855, 1.145, 3.735], [4.607, 2.984, 1.592], [14.408, 10.269, 2.393]]}}, "structure_relaxed_by_dft": {"cubic_cell_side_angstrom": 15.254, "positions_angstrom": {"Ge": [[15.085, 3.465, 15.168], [11.49, 4.337, 6.197], [8.485, 1.016, 10.54], [5.03, 8.367, 2.286], [14.115, 5.754, 9.167], [5.853, 13.523, 9.757], [1.681, 4.024, 9.832], [9.461, 11.974, 14.562], [12.666, 13.968, 5.467], [2.904, 13.538, 12.571], [13.036, 11.174, 0.6], [13.749, 9.996, 7.303], [12.291, 12.326, 12.105], [12.651, 0.22, 10.057], [6.897, 14.567, 13.467], [8.264, 9.021, 4.42], [2.165, 0.426, 0.391], [9.721, 11.827, 6.491]], "Te": [[3.67, 13.619, 8.008], [11.303, 4.6, 12.542], [13.768, 3.665, 5.017], [6.488, 5.976, 14.569], [2.357, 13.443, 4.303], [7.063, 2.654, 12.026], [6.156, 7.911, 12.69], [2.953, 5.743, 11.426], [5.691, 3.252, 8.884], [7.055, 12.689, 0.051], [2.126, 9.63, 11.905], [14.735, 12.908, 3.48], [1.754, 2.148, 13.736], [8.885, 10.327, 8.433], [2.523, 2.21, 6.024], [9.464, 2.643, 6.483], [4.605, 0.273, 1.273], [4.121, 6.017, 3.072], [0.969, 5.344, 7.681], [10.751, 8.168, 4.427], [4.679, 5.989, 9.142], [13.838, 10.46, 13.516], [7.443, 3.162, 2.458], [8.063, 1.473, 14.33], [1.676, 3.112, 3.455], [10.845, 2.159, 10.2], [8.137, 11.641, 4.419], [13.21, 4.844, 2.519], [6.343, 11.388, 8.104], [4.366, 9.567, 0.057], [4.638, 0.252, 12.331], [0.301, 5.527, 13.351], [14.028, 1.513, 8.203], [10.549, 10.444, 1.156], [11.696, 5.97, 8.221], [0.656, 11.457, 7.672], [4.476, 10.025, 4.254], [5.094, 1.548, 5.386], [7.398, 6.798, 10.467], [8.295, 15.037, 4.63], [14.287, 7.919, 10.664], [10.137, 14.425, 6.968], [11.037, 2.362, 1.118], [4.998, 13.981, 5.584], [13.036, 13.781, 0.935], [1.647, 8.586, 5.112], [15.014, 6.948, 2.244], [11.693, 13.2, 9.281], [14.512, 3.802, 10.94], [3.0, 1.866, 9.354], [9.824, 5.543, 4.631], [2.369, 9.298, 7.652], [12.636, 2.193, 14.063], [11.939, 6.005, 14.892], [7.615, 8.339, 1.96], [3.439, 11.813, 2.301], [11.101, 14.006, 14.034], [1.696, 13.219, 14.902], [1.556, 9.694, 14.608], [6.447, 5.584, 4.57], [9.547, 10.71, 12.268], [14.89, 14.586, 6.797], [12.074, 11.132, 5.483], [1.012, 13.638, 10.752], [14.318, 7.759, 6.039], [9.596, 4.726, 0.785], [8.531, 4.222, 8.644], [7.028, 0.464, 8.429], [6.617, 7.918, 6.157], [4.282, 4.204, 14.024], [4.227, 11.435, 11.758], [12.385, 9.516, 9.501], [1.753, 5.814, 0.582], [14.16, 14.775, 12.208], [0.331, 1.078, 2.175], [10.265, 14.32, 2.791], [10.354, 8.431, 13.808], [10.244, 7.094, 11.33], [8.56, 13.827, 11.513], [12.124, 0.86, 3.869], [4.849, 3.064, 1.532], [14.553, 10.263, 2.548]]}}, "run_times": ["melt and quench on a learned NEP in LAMMPS, and an anneal on PET-MAD-S 1.6, 6 runs (100 atoms): 797 to 1,268 s each on 4 vCPUs (AMD EPYC).", "r²SCAN+rVV10 relaxation in VASP, 6 runs (100 atoms): 1,145 to 1,983 s each on 16 vCPUs (AMD EPYC, Intel Xeon).", "a step, with no result, 4 runs: 60 to 135 s each on 16 vCPUs (AMD EPYC, Intel Xeon).", "r²SCAN+rVV10 elastic constants in VASP, 6 runs (100 atoms): 953 to 1,528 s each on 16 vCPUs (AMD EPYC, Intel Xeon).", "HSE06 levels in VASP, 4 runs (100 atoms): 175 to 320 s each on 16 vCPUs (AMD EPYC, Intel Xeon).", "r²SCAN optical spectrum in VASP, 4 runs (100 atoms): 408 to 884 s each on 16 vCPUs (AMD EPYC, Intel Xeon)."]}